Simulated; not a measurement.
{"formula": "Pt2Al3", "space_group": "P-3m1", "property": "electron–phonon coupling and superconductivity", "method": {"name": "Harmonic phonons and their coupling to the electrons by linear response in r²SCAN, without spin–orbit coupling, and then the isotropic Eliashberg equations, with an assumed μ* of 0.13, the conventional value (arXiv:cond-mat/9604124), which we take at the phonons' root mean square energy", "program": "dft", "known_error": "In our tests on 39 superconductors it gave 0.3 to 5.5 times the measured transition temperature, and typically 1.3 times, on 20 its λ was typically 1.5 times the value inferred from experiment, and a few metals that hardly superconduct, or don't, got transitions of up to 12 K."}, "notes": ["The mesh of phonons stands for a supercell 13 Å wide. The electrons' smearing of 0.4 eV, with which the phonons were calculated, can hide a weak charge-density wave. For the sums over the Fermi surface, the phonons and their coupling were interpolated onto a much denser mesh.", "With an eighth of the points on the mesh for the Fermi surface, λ comes out within 1%. The full mesh's density of states is within 3% of the converged one. The phonons' own mesh wasn't refined. At q = (0.5, 0, 0) and q = (0.5, 0, 0.5) in the reciprocal axes of the cell that is given, where a distortion would double the primitive cell, the phonons are merely interpolated, so an instability there could be missed.", "Spin–orbit coupling is left out, which may matter with Pt.", "A transition temperature of zero means that none was found down to 0.1 K."], "caution": "The crystal's structure or ground state is in some doubt; see the notes after the results.", "structure": {"cell": {"a": 4.211, "c": 5.189}, "sites": [["Pt", "2d", "1/3", "2/3", 0.1662], ["Al", "1a", 0, 0, 0], ["Al", "2d", "1/3", "2/3", 0.647]], "relaxed_in": "r²SCAN", "starting_structure": "a calculated one from the Materials Project"}, "values": {"electron_phonon_coupling_lambda": 0.17, "lambda_by_the_element_that_moves": {"Pt": 0.08, "Al": 0.09}, "three_lowest_branches_share_of_lambda_percent": 27, "most_strongly_coupled_share_of_the_zone_that_gives_half_of_lambda_percent": 38, "superconducting_temperature_K": 0.0, "superconducting_temperature_at_other_mu_star_K": {"0.10": 0, "0.16": 0}, "superconducting_temperature_anisotropic_K": 0.0, "sommerfeld_coefficient_with_phonon_enhancement_mJ_per_K2_per_mol_of_formula_units": 2.3, "states_of_both_spins_at_fermi_level_per_eV_per_atom": 0.17, "plasma_energy_eV": 5.5, "root_mean_square_fermi_speed_1e6_m_per_s": 1.06, "coupling_weighted_logarithmic_mean_phonon_energy_meV": 21, "coupling_weighted_root_mean_square_phonon_energy_meV": 28, "lambda_times_mean_square_phonon_energy_meV2": 130, "phonon_energy_below_which_half_of_lambda_lies_meV": 20, "highest_phonon_energy_meV": 50}, "ground_state": {"method": "r²SCAN", "program": "dft", "energy_above_hull_meV_per_atom": 0, "magnetic_order": "none"}, "notes_on_the_results": {"notes": ["The remaining notes are on the crystal's structure and ground state.", "Learned potentials relaxed some other structures of this formula and put them higher, and DFT didn't calculate them, so one may still be lower."]}, "run_times": {"this_property": ["r²SCAN single point, 2 runs (5 atoms): 4 s (144 k-points) and 9 s (1,152 k-points) on 4 vCPUs (Intel Xeon).", "r²SCAN relaxation (5 atoms, 525 k-points, 4 steps): 9 s on 4 vCPUs (Intel Xeon).", "r²SCAN DFPT electron–phonon coupling with its ground state, Boltzmann resistivity and Eliashberg equations (5 atoms, 486 k-points, 18-point q-mesh, 9,216-point fine k- and q-mesh): 21 min on 16 vCPUs (Intel Xeon).", "Together these used 5.6 vCPU-hours."]}}